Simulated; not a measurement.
{"formula": "CoPdO2", "space_group": "R-3m", "property": "relaxed structure and ground state", "method": {"name": "r²SCAN+D4", "program": "dft", "in_general": "The crystal is relaxed with density functional theory in a plane-wave PAW code, using r²SCAN+D4, with spin. That is r²SCAN, a meta-GGA functional, with the D4 correction for dispersion forces. DFT starts from a learned potential's guess (PET-MAD or PET-OMat) where that lies near the starting structure, and from the starting structure too where the guess goes far. A few collinear magnetic orders are tried wherever a moment survives, and the relaxation keeps the starting symmetry unless such an order lowers it. All this is at 0 K, for perfectly ordered crystals, without zero-point energy, spin–orbit coupling or a Hubbard U. D4 adds an attraction between pairs of atoms, whose strength goes by their elements, their numbers of neighbours and their estimated charges, and a term for triples. For many elements the pairs' strength can change abruptly with the number of neighbours, which put steps of up to 40 meV per atom in the energies of their measured crystals as we scaled the cells. Such steps turned up with Be, Na, Mg, K, Ca, Cr, Mn, Fe, Co, Ni, Rb, Sr, Tc, Ru, Pd, In, Sn, Cs, Ba, Eu, Re, Os, Tl and Pb, though seldom with some of them. Smaller ones, of up to about 7 meV per atom, also turned up with some of the other elements, most often Mo and W."}, "notes": ["The dispersion term of r²SCAN+D4 can change abruptly with an atom's number of neighbours. As we scaled measured crystals' cells, this put steps of up to 9 meV per atom in the energies of some with Co, and of up to 23 meV per atom in the energies of some with Pd. We didn't check this crystal or its elements' references for such a step. One could make its cell and energy wrong."], "values": {"volume_Å3_per_atom": 10.15, "density_g_per_cm3": 8.07, "formation_energy_eV_per_atom": -1.104, "band_gap_eV": 0.0, "magnetic_order": "none"}, "structure": {"cell": {"a": 2.817, "c": 17.722}, "sites": [["Co", "3a", 0, 0, 0], ["Pd", "3b", 0, 0, 0.5], ["O", "6c", 0, 0, 0.3875]], "relaxed_in": "r²SCAN+D4", "starting_structure": "a calculated one from the Materials Project", "before_relaxation": {"space_group": "R-3m", "cell": {"a": 2.863, "c": 17.873}, "sites": [["Co", "3a", 0, 0, 0], ["Pd", "3b", 0, 0, 0.5], ["O", "6c", 0, 0, 0.3875]]}}, "notes_on_the_results": {"notes": ["Relaxed CoPdO₂: space group R-3m, 4 atoms in the primitive cell, 10.15 Å³ per atom, 8.07 g/cm³", "Neighbours: Co has 6 O at 1.89 Å [CoO₆ octahedron, angles 84 to 96°]. Pd has 2 O at 1.99 Å (180° apart) and 6 Pd at 2.82 Å. O has 3 Co at 1.89 Å and 1 Pd at 1.99 Å. The shortest Co–Co distance is 2.82 Å and Co–Pd 3.37 Å.", "Formation energy: −1.104 eV per atom, from ferromagnetic fcc Co (space group Fm-3m; r²SCAN+D4 puts this form 26 meV per atom lower than hcp Co), fcc Pd (space group Fm-3m, ferromagnetic in r²SCAN+D4, unlike the real metal; the moments lower it by about 10 meV per atom) and O₂ molecules.", "Magnetism: no moments.", "This is the lowest state found from 11 collinear starts. On the structure relaxed from parallel spins, rougher runs with fewer k-points give the states these energies in meV per Pd: parallel, −1.8; no moments, 0. With each relaxed and with the full k-points, the lowest of them loses its moments.", "Band gap (r²SCAN+D4): none, so it is a metal. The density of states at the Fermi level, averaged over about 0.1 eV, is 0.12 per eV per atom."]}, "run_times": {"this_calculation": ["r²SCAN+D4 single point, 13 runs: from 4 s (4 atoms, 400 k-points, light settings) to 13 s (8 atoms, 200 k-points, spin-polarised, light settings) on 4 vCPUs, summing to 1.7 min.", "r²SCAN+D4 relaxation, 5 runs (4 atoms): from 7 s (1,323 k-points, spin-polarised, 6 steps) to 45 s (5,776 k-points, spin-polarised, 4 steps) on 16 vCPUs, summing to 82 s.", "r²SCAN+D4 relaxation, 2 runs (4 atoms, 800 k-points, spin-polarised): 14 s (8 steps) and 22 s (11 steps) on 4 vCPUs.", "r²SCAN+D4 single point with band energies (4 atoms, 1,323 k-points, bands at 582 k-points): 9 s on 4 vCPUs (AMD EPYC).", "Together these used 32 vCPU-minutes."]}}